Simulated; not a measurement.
{"formula": "BaNpMoO6", "space_group": "C2", "property": "Mössbauer parameters", "of": {"nucleus": "237Np"}, "method": {"name": "r²SCAN", "program": "dft", "known_error": "In our tests its isomer shifts missed 6 measured ones by 6 mm/s on average, of a range of 92."}, "notes": ["The parameters are for atoms at rest. They are calculated with harder PAW data than usual. Velocities are for the γ ray of 59.54 keV. They are calculated without the U, on the structure and in the magnetic order that r²SCAN+U gave. The coupling is eQVzz, for the ground level's tabulated quadrupole moment Q of +3886 mb (Stone, IAEA, INDC(NDS)-0833, 2021).", "The isomer shift is against NpAl₂, from the density at the nucleus by a straight line that is fitted to the measured shifts of 6 sites. So few sites, of which only one is in a metal, make the known error itself unsure. The one of Np(VI) was missed by 16 mm/s when it was left out of the fit. We haven't compared this nucleus's calculated couplings with measured ones.", "Spin–orbit coupling is left out, which can move the gradients at and beside Np. In our tests it moved some heavy elements' by next to nothing, and Bi's in Bi₂Se₃ by over half.", "The gradients are those of the magnetic state, whose order, uneven filling of the orbitals or slight distortion can give a site a gradient or an asymmetry that the structure's symmetry forbids.", "The remaining notes are on the crystal's structure and ground state.", "The ground state's moments on neptunium are the spins alone, without the orbital moments that spin–orbit coupling brings. The real moments on neptunium, and their order, may be quite different, or they may vanish.", "The gap in r²SCAN+U may be too narrow, but a U on Mo or W can also open a gap in a crystal that is really a metal.", "r²SCAN+U can choose the wrong magnetic order, or give one to a crystal that really has none."], "caution": "The crystal's structure or ground state is in some doubt; see the notes after the results.", "structure": {"cell": {"a": 5.629, "b": 9.367, "c": 5.706, "beta": 91.62}, "sites": [["Ba", "2a", 0, 0, 0], ["Np", "2b", 0, 0.3319, 0.5], ["Mo", "2b", 0, 0.6768, 0.5], ["O", "4c", 0.1296, 0.5008, 0.6889], ["O", "4c", 0.1813, 0.8052, 0.7022], ["O", "4c", 0.1899, 0.1851, 0.692]], "relaxed_in": "r²SCAN+U (U = 1 eV on Np and 2.7 eV on Mo)", "starting_structure": "a calculated one from the Alexandria database"}, "values": {"sites": {"Np": {"isomer_shift_mm_per_s": -51, "quadrupole_coupling_mm_per_s": null}}}, "ground_state": {"method": "r²SCAN+U", "program": "dft", "energy_above_hull_meV_per_atom": 227, "magnetic_order": "ferromagnetic", "kind_of_order_is_decided_in_this_method": false}, "notes_on_the_results": {"notes": ["At Np the calculation gives a quadrupole coupling eQVzz of +49.26 mm/s, from Vzz = +25.2 at 55° to its shortest bond (to O) and η = 0.29, with Vzz in 10²¹ V/m².", "No quadrupole coupling is given as a value, since the f shell may be partly filled, and this calculation can't be relied on for which of its orbitals are filled.", "No hyperfine field is given, since at Np it usually comes mostly from the 5f electrons' orbital moment, which needs spin–orbit coupling.", "The remaining notes are on the crystal's structure and ground state.", "The magnetic order is undecided, since the lowest states are too close to rank with confidence.", "The electrons with a U may settle in several states, and this is the lowest that a search found in this cell."]}, "run_times": {"this_property": ["r²SCAN single point (9 atoms, 60 k-points, spin-polarised): 50 s on 4 vCPUs (Intel Xeon).", "r²SCAN single point (9 atoms, 256 k-points, spin-polarised): 42 s on 16 vCPUs (Intel Xeon).", "r²SCAN single point with electric field gradients (9 atoms, 256 k-points, spin-polarised, 800 eV cutoff): 70 s on 16 vCPUs (Intel Xeon).", "Together these used 33 vCPU-minutes."]}}